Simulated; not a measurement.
{"formula": "Bi2Te3", "space_group": "Fmm2", "property": "Seebeck coefficient against doping and temperature", "of": {"carriers": "holes"}, "method": {"name": "Boltzmann equation at a constant relaxation time, on r²SCAN's bands with spin–orbit coupling and without rVV10", "program": "The DFT code and BoltzTraP2 26.3.1", "known_error": "In our tests on six undoped semimetals at 300 K, it had the wrong sign in four, and missed the measured coefficients by 9 to 177 μV/K. In later tests with the DFT code on ScAs and WSi₂, whose bands overlap by over 1 eV, it had the right signs, and missed their small coefficients by up to 7 μV/K. In our tests on 18 doped crystals with gaps under 1 eV in r²SCAN, it missed 76 measured coefficients by 24 μV/K in the median, and nine in ten by under 100. Our checks add no k-points between the lines that a note describes, so a value can occasionally be off by several times what they show, above all where many bands cross near an edge, as in a supercell."}, "notes": ["The undoped values hang on the gap, and the coefficient above all on the assumption that electrons and holes have the same relaxation time.", "Each mass is that of one parabolic band with as many holes and the same conductivity or Seebeck coefficient. Those are of the holes alone, and count the undoped crystal's own among them.", "The values without an axis are for grains of all orientations side by side.", "While one sign of carrier conducts, the coefficient depends on how the relaxation time changes with energy, and not on its length. The second set of values has scattering in proportion to the density of states, which in doped crystals missed measurements by more, nearly always falling short, and sometimes had the wrong sign.", "Doping only moves the Fermi level in the static crystal's bands, which is crude at 10²¹ per cm³. Phonon drag and polarons are left out, and whether the crystal can be so doped or so heated isn't calculated.", "The remaining notes are on the crystal's structure and ground state.", "The ground state's two gaps alone don't show whether spin–orbit coupling has inverted the bands.", "Without spin–orbit coupling, the gap in r²SCAN+rVV10 of a compound of Pb, Bi or Po can be far wider than the real one, as it is in PbTe and Bi₂Te₃.", "With spin–orbit coupling a gap in r²SCAN+rVV10 is usually too narrow, unless the bands are inverted, so it needn't be nearer the real one than the gap without."], "caution": "Some of these results are doubtful; see the notes after them.", "values": {"net_doping_per_cm3": [1e+18, 1e+19, 1e+20, 1e+21], "seebeck_coefficient_microvolt_per_K": {"300 K": [42, 331, 178, 50], "600 K": [-49, 26, 231, 103], "900 K": [-33, -14, 154, 141]}, "seebeck_coefficient_with_scattering_by_density_of_states_microvolt_per_K": {"300 K": [-254, 148, 115, 18], "600 K": [-174, -175, 36, 49], "900 K": [-137, -140, -117, 62]}, "seebeck_coefficient_by_axis_microvolt_per_K": {"a": {"300 K": [19, 312, 161, 37], "600 K": [-79, -14, 206, 95], "900 K": [-66, -50, 112, 140]}, "b": {"300 K": [474, 375, 196, 60], "600 K": [342, 360, 276, 110], "900 K": [247, 265, 293, 146]}, "c": {"300 K": [-67, 330, 189, 54], "600 K": [-100, -38, 226, 104], "900 K": [-70, -55, 114, 138]}}, "conductivity_over_relaxation_time_1e18_per_ohm_m_s": {"300 K": [0.17, 0.51, 4.6, 34], "600 K": [1.9, 1.7, 4.2, 33], "900 K": [4.8, 4.7, 5.4, 31]}, "conductivity_over_relaxation_time_by_axis_1e18_per_ohm_m_s": {"a": {"300 K": [0.26, 0.76, 6.3, 35], "600 K": [2.7, 2.5, 5.2, 34], "900 K": [6.8, 6.5, 6.7, 32]}, "b": {"300 K": [0.06, 0.35, 3.4, 33], "600 K": [0.52, 0.69, 3.4, 31], "900 K": [1.6, 1.7, 3.7, 29]}, "c": {"300 K": [0.18, 0.44, 4.0, 35], "600 K": [2.4, 2.1, 4.0, 33], "900 K": [6.1, 5.8, 5.8, 30]}}, "undoped_seebeck_coefficient_microvolt_per_K": {"300 K": -118, "600 K": -56, "900 K": -36}, "undoped_seebeck_coefficient_with_scattering_by_density_of_states_microvolt_per_K": {"300 K": -270, "600 K": -174, "900 K": -137}, "undoped_seebeck_coefficient_by_axis_microvolt_per_K": {"a": {"300 K": -132, "600 K": -85, "900 K": -68}, "b": {"300 K": 440, "600 K": 339, "900 K": 245}, "c": {"300 K": -201, "600 K": -106, "900 K": -72}}, "undoped_conductivity_over_relaxation_time_1e18_per_ohm_m_s": {"300 K": 0.19, "600 K": 1.9, "900 K": 4.8}, "undoped_conductivity_over_relaxation_time_by_axis_1e18_per_ohm_m_s": {"a": {"300 K": 0.29, "600 K": 2.7, "900 K": 6.8}, "b": {"300 K": 0.041, "600 K": 0.5, "900 K": 1.6}, "c": {"300 K": 0.23, "600 K": 2.4, "900 K": 6.1}}, "undoped_carriers_of_each_sign_per_cm3": {"300 K": 1e+18, "600 K": 1.3e+19, "900 K": 3.9e+19}, "fermi_level_below_the_valence_band_top_eV": {"300 K": [-0.08, -0.04, 0.04, 0.19], "600 K": [-0.13, -0.11, -0.01, 0.17], "900 K": [-0.16, -0.15, -0.07, 0.15]}, "conductivity_mass_in_electron_masses": {"300 K": [0.56, 0.57, 0.62, 0.83], "600 K": [0.69, 0.69, 0.71, 0.87], "900 K": [0.8, 0.8, 0.81, 0.93]}, "seebeck_mass_in_electron_masses": {"300 K": [1.6, 1.6, 1.7, 1.7], "600 K": [1.7, 1.7, 1.7, 1.9], "900 K": [1.8, 1.8, 1.8, 1.9]}, "highest_power_factor_over_relaxation_time_1e10_W_per_m_K2_s": {"300 K": 15, "600 K": 36, "900 K": 61}, "doping_at_that_power_factor_per_cm3": {"300 K": 2e+20, "600 K": 5e+20, "900 K": 1e+21}, "seebeck_coefficient_at_that_power_factor_microvolt_per_K": {"300 K": 144, "600 K": 139, "900 K": 141}, "gap_of_these_bands_eV": 0.14}, "structure": {"cell": {"a": 4.393, "b": 21.723, "c": 7.517}, "sites": [["Bi", "8c", 0, 0.0962, 0], ["Te", "4a", 0, 0, 0.3337], ["Te", "8c", 0, 0.1754, 0.6642]], "relaxed_in": "r²SCAN+rVV10", "starting_structure": "a calculated one from the Alexandria database"}, "ground_state": {"method": "r²SCAN+rVV10", "program": "dft", "energy_above_hull_meV_per_atom": 16, "magnetic_order": "none"}, "notes_on_the_results": {"notes": ["The undoped crystal's own electrons and holes change the coefficient by 10 μV/K or more up to 10¹⁹ per cm³ at 300 K, up to 10²⁰ at 600 K and up to 10²⁰ at 900 K, and the second set's often at heavier doping and lower temperature too. Those values, of which some even have their sign reversed, hang on the gap, and on giving electrons and holes the same relaxation time. r²SCAN usually makes a gap too narrow. HSE06 gives these bands a gap of 0.17 eV.", "The bands have a gap of 0.14 eV, against a gap of 0.67 eV without spin–orbit coupling. A narrow gap or an overlap can change much with the method, and these results with it.", "Within 0.3 eV of their top, the valence bands have maxima at a point near k = (0, 0, 0.08) (2 valleys), at a point near k = (0.05, 1, 0.26) (4 valleys, in one spin–orbit branch), at a point near k = (0.48, 0.02, 0) (2 valleys, 0.04 eV lower) and at a point near k = (0.08, 0.97, 0.21) (4 valleys, in one spin–orbit branch, 0.24 eV lower). Here k is in the reciprocal axes of the conventional cell. Valleys with a barrier of under 15 meV between them count as one. Where the coupling parts the spins, a valley that is named for a point may lie beside it. Where two bands cross, the interpolation can make the crossing look like a valley.", "The sums count the calculated bands' states within 1.2 eV of the band edges, with BoltzTraP2's limit on the Fermi function's argument (fd._FD_XMAX) set to 60. For the second set, our script finds the mean squared velocity at each energy in bins of 0.005 meV, on up to eight randomly shifted k-meshes.", "BoltzTraP2 interpolated the bands from 1,500 k-points that symmetry leaves distinct, and misses further points near the edges by about 2 meV. The crystal's lattice planes lie up to 10.9 Å apart, so each k-point near a band edge was put on a line of 12 across the zone, at right angles to those planes. As a check, the sums were repeated with lines of half as many, and with a Fourier series that is smoother from one line to the next, and on a coarser mesh of the interpolated bands, each time with other random shifts. That changes the given tables of Seebeck coefficients and conductivities by 3% or less, with a coefficient's size taken as at least 86 μV/K and at most 500.", "The highest power factor is sought among the dopings of 10¹⁷ to 10²¹ per cm³ that give the coefficient the carriers' own sign, and leave the Fermi level within 0.5 eV of the gap. At 900 K it is still rising at one of those limits.", "The remaining notes are on the crystal's structure and ground state.", "The crystal's relaxation moved far from the starting structure.", "The crystal's relaxation began in space group C2 with 5 atoms in the primitive cell, and ended within 0.03 Å of the higher symmetry of space group Fmm2.", "The crystal lies 16 meV per atom above another structure of this formula, a measured one (COD 9012064) in space group R-3m."]}, "run_times": {"this_property": ["r²SCAN single point, 2 runs (5 atoms): 8 s (54 k-points) and 19 s (243 k-points) on 4 vCPUs (AMD EPYC).", "r²SCAN single point with band energies (5 atoms, 147 k-points, bands at 220 k-points): 15 s on 16 vCPUs (AMD EPYC).", "r²SCAN single point with band energies (5 atoms, 147 k-points, bands at 5 k-points): 10 s on 4 vCPUs (AMD EPYC).", "r²SCAN+SOC single point with band energies, 3 runs (5 atoms, 147 k-points): from 18 s (bands at 70 k-points) to 60 s (bands at 277 k-points) on 16 vCPUs, summing to 1.9 min.", "r²SCAN+SOC single point with band energies, 4 runs (5 atoms, 147 k-points): from 3.1 min to 5.9 min (both of those: bands at 231 k-points) on 4 vCPUs (Intel Xeon), summing to 18 min.", "BoltzTraP2, band interpolation and Boltzmann transport, 4 runs (5 atoms, 14 bands): from 32 s (1,152 irreducible k-points) to 71 s (1,500 irreducible k-points) on 4 vCPUs (AMD EPYC), summing to 3.0 min.", "BoltzTraP2, band interpolation and search for valleys (5 atoms, 14 bands, 581 irreducible k-points): 6 s on 4 vCPUs (AMD EPYC).", "Together these used 2.0 vCPU-hours."]}}